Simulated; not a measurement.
{"formula": "Na2ScNpTe4", "space_group": "P2/m", "property": "band gap", "method": {"name": "HSE06, without phonons or spin–orbit coupling", "program": "dft", "known_error": "We have no test on such magnets, and in our tests on four magnetic dioxides of actinides HSE06 missed the measured gap by 0.3 eV on average."}, "notes": ["Whether the gap is direct is judged in the zone of the magnetic cell, which is twice as large as the crystal's primitive cell and folds its bands.", "Spin–orbit coupling, which is left out, splits the 5f bands of neptunium, and may change this gap markedly.", "HSE06 with spin–orbit coupling isn't set up here for magnets.", "The remaining notes are on the crystal's structure and ground state.", "A partly filled 5f shell has several states in r²SCAN, and a calculation can end in one that is up to 0.1 eV per atom above the lowest, with another gap and another ranking of the magnetic orders.", "The ground state's moments on neptunium are the spins alone, without the orbital moments that spin–orbit coupling brings. The real moments on neptunium, and their order, may be quite different, or they may vanish.", "The ground state's two gaps alone don't show whether spin–orbit coupling has inverted the bands.", "r²SCAN+rVV10 can choose the wrong magnetic order, or give one to a crystal that really has none."], "values": {"band_gap_eV": 1.45, "gap_type": "direct", "least_direct_gap_eV": 1.45, "band_gap_with_spin_orbit_eV": null}, "structure": {"cell": {"a": 7.57, "b": 4.369, "c": 7.824, "beta": 108.81}, "sites": [["Na", "1a", 0, 0, 0], ["Na", "1e", 0.5, 0.5, 0], ["Sc", "1f", 0, 0.5, 0.5], ["Np", "1g", 0.5, 0, 0.5], ["Te", "2m", 0.2279, 0, 0.7279], ["Te", "2n", 0.2386, 0.5, 0.2636]], "relaxed_in": "r²SCAN+rVV10", "starting_structure": "a calculated one from the Alexandria database"}, "ground_state": {"method": "r²SCAN+rVV10", "program": "dft", "energy_above_hull_meV_per_atom": 17, "band_gap_eV": 0.8, "band_gap_with_spin_orbit_eV": 0.33, "magnetic_order": "antiferromagnetic"}, "run_times": {"this_property": ["HSE06 single point with band energies (16 atoms, 24 k-points, bands at 4 k-points, spin-polarised): 25 min on 16 vCPUs (Intel Xeon).", "HSE06 single point with band energies (16 atoms, 24 k-points, bands at 4 k-points, spin-polarised): 7.7 min on 32 vCPUs (Intel Xeon).", "PBEsol+U single point, 3 runs (16 atoms, 6 k-points, spin-polarised): 22 s to 4.2 min each on 4 vCPUs (Intel Xeon), summing to 5.5 min.", "PBEsol+U search for the lowest filling of the orbitals (16 atoms, 6 k-points, spin-polarised, light settings): 37 s on 4 vCPUs (Intel Xeon).", "Together these used 11 vCPU-hours."]}}